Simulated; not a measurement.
{"formula": "Sr2MgSb2", "space_group": "Cmc2_1", "property": "point defect", "of": {"defect": "La on Sr's site", "site": ["Sr", "4a", 0, 0.0293, 0]}, "method": {"name": "DD-RSH-CAM supercell at one k-point, with the atoms held where r²SCAN+rVV10 left them after a search in PBEsol, and corrected for its size", "program": "VASP 6.6.1, with our DFT code for the band gap and the permittivities, and pydefect 0.10.1 for the correction", "known_error": "Seventeen donors' levels were 0.19 eV from measured ones on average, but the six deeper than 0.1 eV were 0.4 off and the worst 1.7."}, "notes": ["Charges from +1 to −1 were calculated, in a supercell of 50 atoms whose images lie 12.2 Å apart. There, at one mean-value k-point, away from Γ, VASP relaxed twelve defect structures with PBEsol, and then, with r²SCAN+rVV10, the best at each charge that the defect held. A relaxation stops, often at its first step in the second functional, once it is predicted to gain under 4 meV more in the first or 8 meV in the second, and that gain is counted. One that runs out of steps may have up to 50 meV left. The size correction (after Kumagai and Oba) uses a static permittivity of 13.9 to 14.4 by axis. Of two sites it is on the one that is lowest at a charge of +1, by 0.15 eV in PBEsol. Its other charges were started only there, and on another site its levels may differ.", "VASP then ran DD-RSH-CAM on two of the defect's structures and on the perfect cell, with the atoms held. Those are the states that were stable in r²SCAN or might become so, with any other spin that lay lowest in PBEsol but that neither of the two could hold, and the hybrid hasn't tested any other charge. The valence-band top is the perfect cell's highest level, moved by r²SCAN's step from its k-point to the true top, and the gap of 1.5 eV is DD-RSH-CAM's by our DFT code. These values leave out spin–orbit coupling, which narrows the ground state's gap by 0.16 eV. DD-RSH-CAM's share of exact exchange falls from 100% at short range to 12% at long range, which is the inverse of the crystal's electronic permittivity, and is half way between at 0.4 Å.", "Where La has a partly filled d or f shell, its levels are less sure, since its structures and spins come from semilocal functionals, and a hybrid too can misplace such a shell.", "Only the nearest neighbours are listed, so longer bonds may be left out.", "A shallow level's depth isn't the hybrid's own, since the model takes its mass and permittivity from the study in r²SCAN.", "The remaining notes are on the crystal's structure and ground state.", "Without spin–orbit coupling, a narrow gap in r²SCAN+rVV10 of a compound of Sb, Te, Hg or Tl can be too wide as well as too narrow.", "With spin–orbit coupling a gap in r²SCAN+rVV10 is usually too narrow, so it needn't be nearer the real one than the gap without."], "structure": {"cell": {"a": 4.766, "b": 17.834, "c": 7.938}, "sites": [["Sr", "4a", 0, 0.0293, 0], ["Sr", "4a", 0, 0.2027, 0.3264], ["Mg", "4a", 0, 0.4051, 0.1545], ["Sb", "4a", 0, 0.1713, 0.7423], ["Sb", "4a", 0, 0.4364, 0.7891]], "relaxed_in": "r²SCAN+rVV10", "starting_structure": "a calculated one, made by putting other elements into a structure from the Materials Project or the Crystallography Open Database and relaxing it with the learned potential PET-OMat"}, "values": {"host_band_gap_eV": 1.48, "stable_charges": [1, 0], "transition_levels": [{"charges": "+1/0", "above_valence_band_eV": 1.46, "below_conduction_band_eV": 0.02, "kind": "shallow donor"}]}, "ground_state": {"method": "r²SCAN+rVV10", "program": "our DFT code", "energy_above_hull_meV_per_atom": 0, "magnetic_order": "none"}, "notes_on_the_results": {"notes": ["As the Fermi level rises through the gap, the defect's charge goes from +1 to 0. (+1/0) is shallow: no deeper state of its electron was found, and a hydrogen-like model with a calculated band mass of 0.31 free-electron masses binds it by roughly 0.021 eV. No negative state was found to be stable in the gap.", "Counting from the valence-band top, the study from r²SCAN+rVV10's energies, in HSE06's gap of 1.4 eV, has (+1/0) shallow, about 0.021 eV from the conduction-band bottom by a hydrogen-like model.", "At a charge of +1, it has 5 Sb at 3.18 to 3.31 Å and 4 Mg at 3.47 to 3.85 Å, where Sr had 5 Sb at 3.26 to 3.36 Å and 4 Mg at 3.48 to 3.82 Å."]}, "run_times": {"this_property": ["Our DFT code, r²SCAN DFPT permittivity and Born charges with their ground state (10 atoms, 80 k-points, 270-point k-mesh for the density and further k-points of its own for the field's response): 58 s on 16 vCPUs (AMD EPYC).", "Our DFT code, RPA@r²SCAN dielectric matrix at one q-point with its ground state (10 atoms, 3 k-points, 1,407 empty bands, 150 eV screening cutoff): 79 s on 16 vCPUs (Intel Xeon).", "Our DFT code, DD-RSH-CAM single point (10 atoms, 48 k-points): 3.2 min on 16 vCPUs (Intel Xeon).", "Our DFT code, DD-RSH-CAM's screened stand-in single point with band energies (10 atoms, 48 k-points, bands at 2 k-points): 94 s on 16 vCPUs (Intel Xeon).", "Our DFT code, r²SCAN single point, 2 runs (10 atoms): 13 s (36 k-points) and 25 s (144 k-points) on 4 vCPUs (AMD EPYC).", "Our DFT code, r²SCAN single point with band energies, 3 runs (10 atoms, 36 k-points): from 17 s (bands at 11 k-points) to 43 s (bands at 62 k-points) on 4 vCPUs (AMD EPYC), summing to 80 s.", "Our DFT code, HSE06 single point with band energies (10 atoms, 48 k-points, bands at 2 k-points): 97 s on 16 vCPUs (Intel Xeon).", "Our DFT code, r²SCAN single point with band energies (10 atoms, 72 k-points, bands at 4 k-points): 14 s on 4 vCPUs (Intel Xeon).", "Our DFT code, r²SCAN DFPT Γ-point phonons, permittivity and Born charges with their ground state (10 atoms, 80 k-points, 270-point k-mesh for the density and further k-points of its own for the field's response): 3.3 min on 16 vCPUs (Intel Xeon).", "pydefect, finite-size charge corrections, 14 runs: 2 to 4 s each on 4 vCPUs (Intel Xeon), summing to 43 s.", "Its runs, timed or not, include those on the perfect crystal, and the semilocal search for the defect's structures."]}}